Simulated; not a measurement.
{"formula": "Tl3LaSc2Te6", "space_group": "C2/m", "property": "Bader charges", "method": {"name": "r²SCAN+rVV10, with Bader's analysis of the density", "program": "our DFT code", "known_error": "In our tests on over 100 crystals, our DFT code's and VASP's mean charges of an element differed by 0.01 e in the median, and by about 0.3 e at most, in perchlorates, where our DFT code's match a calculation with all the electrons."}, "notes": ["A Bader charge is not an oxidation state: in a salt it's usually smaller, and in an alloy it also counts how the atoms share the space.", "Our own script averages the atoms' charges, and gives any maximum of the density on a bond between two like atoms of a non-metal or metalloid to those atoms.", "The values leave out spin–orbit coupling.", "The remaining notes are on the crystal's structure and ground state.", "Without spin–orbit coupling, a narrow gap in r²SCAN+rVV10 of a compound of Sb, Te, Hg or Tl can be too wide as well as too narrow.", "With spin–orbit coupling a gap in r²SCAN+rVV10 is usually too narrow, so it needn't be nearer the real one than the gap without."], "values": {"mean_charges_e": {"Tl": 0.49, "La": 1.71, "Sc": 1.7, "Te": -1.09}, "mean_basin_volumes_Å3": {"Tl": 31.8, "La": 23.3, "Sc": 12.3, "Te": 42.5}}, "structure": {"cell": {"a": 7.577, "b": 13.078, "c": 8.418, "beta": 107.41}, "sites": [["Tl", "2a", 0, 0, 0], ["Tl", "4g", 0, 0.3424, 0], ["La", "2d", 0, 0.5, 0.5], ["Sc", "4h", 0, 0.1678, 0.5], ["Te", "4i", 0.211, 0, 0.7056], ["Te", "8j", 0.2499, 0.3215, 0.7138]], "relaxed_in": "r²SCAN+rVV10", "starting_structure": "a calculated one from the Alexandria database"}, "ground_state": {"method": "r²SCAN+rVV10", "program": "our DFT code", "energy_above_hull_meV_per_atom": 15, "magnetic_order": "none"}, "run_times": {"this_property": ["Our DFT code, r²SCAN+rVV10 single point with Bader charges (12 atoms, 100 k-points): 11 s on 16 vCPUs (AMD EPYC)."]}}